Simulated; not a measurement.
{"formula": "Li3IO4", "space_group": "Pmn2_1", "property": "relaxed structure and formation energy", "method": {"name": "r²SCAN", "program": "dft", "known_error": "On oxides and halides in our tests, it missed measured formation enthalpies by 0.07 eV per atom and volumes by 1% on average. Its competing phases and elements may have used any of our builds. Put on one zero, their energies agreed within 0.13 meV per atom in nine of ten, but about one magnetic run in fifty ended in another state."}, "notes": ["A learned potential took the relaxation's first steps, and DFT finished it. No distortion of lower symmetry was looked for, except any that an order of spins or orbitals brings, so the crystal may be unstable against one.", "The values with spin–orbit coupling rest on a further run, with no atom moved. All the others leave it out.", "The hull is built from a list of measured and predicted phases of these elements, in the same method. Most of those were relaxed by a learned potential and then loosely by DFT, which in a few left the potential's cell as it was.", "A label such as Li1 counts that element's sites, in the structure's order.", "The formation energy is relative to bcc Li, solid I₂ and O₂ molecules.", "Our list of phases has no other structure of this formula, so none was compared.", "The gap in r²SCAN is typically 20 to 30% too narrow, by our tests."], "values": {"formation_energy_eV_per_atom": -1.421, "energy_above_hull_meV_per_atom": 121, "cohesive_energy_eV_per_atom": 3.59, "band_gap_eV": 3.85, "gap_is_direct": false, "least_direct_gap_eV": 4.01, "density_g_per_cm3": 3.56, "volume_Å3_per_atom": 12.36, "magnetic_order": "none", "formation_energy_with_spin_orbit_eV_per_atom": -1.413, "band_gap_with_spin_orbit_eV": 3.76, "least_direct_gap_with_spin_orbit_eV": 3.85, "dimensions_of_bonding": 3, "is_polar": true, "nearest_neighbours_Å": {"I–O": 1.88, "Li–O": 1.93}, "neighbours": {"Li1": "4 O (2 at 1.93, 1 at 1.96 and 1 at 2.01 Å) [LiO₄, with angles of 80, 110, 115 and 117°]", "Li2": "4 O (2 at 1.95, 1 at 1.98 and 1 at 1.99 Å) [LiO₄, with angles of 80 to 121°]", "I": "4 O (1 at 1.88, 2 at 1.92 and 1 at 1.93 Å)", "O1": "1 I at 1.93 Å and 3 Li (2 at 1.95 and 1 at 1.96 Å)", "O2": "1 I at 1.88 Å and 3 Li (2 at 1.99 and 1 at 2.01 Å)", "O3": "1 I at 1.92 Å and 3 Li (1 at 1.93, 1 at 1.95 and 1 at 1.98 Å)"}, "shortest_distances_of_other_pairs_Å": {"Li–Li": 3.06}, "lowest_mixture_of_other_formulas": [{"formula": "Li5IO6", "space_group": "P3_112", "share_of_atoms": 0.833, "formation_energy_eV_per_atom": -1.684, "structure_is_from": "the Materials Project"}, {"formula": "LiIO3", "space_group": "P4_2/n", "share_of_atoms": 0.139, "formation_energy_eV_per_atom": -1.0, "structure_is_from": "the Materials Project"}, {"formula": "I2", "share_of_atoms": 0.028}], "energy_above_that_mixture_meV_per_atom": 121}, "structure": {"cell": {"a": 6.409, "b": 5.624, "c": 5.486}, "sites": [["Li", "2a", 0, 0.1991, 0], ["Li", "4b", 0.2414, 0.3442, 0.4954], ["I", "2a", 0, 0.8411, 0.3909], ["O", "2a", 0, 0.1822, 0.3573], ["O", "2a", 0, 0.8446, 0.0481], ["O", "4b", 0.2469, 0.3376, 0.8564]], "relaxed_in": "r²SCAN", "before_relaxation": {"source": "a calculated one from the Alexandria database", "space_group": "Pmn2_1", "cell": {"a": 6.528, "b": 5.722, "c": 5.612}, "sites": [["Li", "2a", 0, 0.1993, 0], ["Li", "4b", 0.2392, 0.3441, 0.4965], ["I", "2a", 0, 0.84, 0.3855], ["O", "2a", 0, 0.1797, 0.3565], ["O", "2a", 0, 0.8428, 0.0476], ["O", "4b", 0.2476, 0.3374, 0.8563]]}}, "notes_on_the_results": {"notes": ["Through its 4 O, each Li shares an edge with 1 I, and corners with 8 Li (Li–O–Li 104 to 121°) and 2 I. Through its 4 O, I shares edges with 3 Li, and corners with 6 Li.", "No moments survive from a start with parallel spins.", "The band gap is indirect, from a point near k = (0.42, 0.5, 0) to the zone-boundary point k = (0.5, 0, 0.5). The least direct gap lies at the zone-boundary point k = (0.5, 0.5, 0.5). Here k is in the reciprocal axes of the conventional cell."]}, "run_times": {"relaxation_and_ground_state": ["The learned potential PET-MAD, first guess at the structure, which DFT may not use (16 atoms): 19 s on 4 vCPUs (AMD EPYC).", "r²SCAN single point, 3 runs (16 atoms): from 9 s (36 k-points) to 23 s (200 k-points) on 4 vCPUs (Intel Xeon), summing to 53 s.", "r²SCAN relaxation (16 atoms, 48 k-points, 8 steps): 22 s on 4 vCPUs (Intel Xeon).", "r²SCAN single point with band energies, 3 runs (16 atoms, 48 k-points): from 17 s (bands at 30 k-points) to 26 s (bands at 65 k-points) on 4 vCPUs (Intel Xeon), summing to 60 s.", "r²SCAN+SOC single point with band energies (16 atoms, 36 k-points, bands at 14 k-points): 18 s on 16 vCPUs (Intel Xeon).", "Together these used 15 vCPU-minutes."]}}